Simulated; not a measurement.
{"formula": "KMnO4", "space_group": "Pnma", "property": "relaxed structure and formation energy", "method": {"name": "r²SCAN", "program": "dft", "known_error": "On oxides and halides in our tests, it missed measured formation enthalpies by 0.07 eV per atom and volumes by 1% on average. Its competing phases and elements may have used one too. Put on one zero, their energies agreed within 0.13 meV per atom in nine of ten, but about one magnetic run in fifty ended in another state."}, "notes": ["A learned potential took the relaxation's first steps, and DFT finished it. No distortion of lower symmetry was looked for, except any that an order of spins or orbitals brings, so the crystal may be unstable against one.", "The hull is built from a list of measured and predicted phases of these elements, in the same method. Most of those were relaxed by a learned potential and then loosely by DFT, which in a few left the potential's cell as it was.", "In our tests the cohesive energies of 22 transition metals missed by 0.4 eV per atom on average, and a compound carries its elements' errors in proportion.", "A label such as O1 counts that element's sites, in the structure's order.", "The formation energy is relative to bcc K, antiferromagnetic δ-Mn (lower in r²SCAN than its usual form) and O₂ molecules.", "The gap in r²SCAN is typically 20 to 30% too narrow, by our tests."], "structure": {"cell": {"a": 9.041, "b": 5.645, "c": 7.362}, "sites": [["K", "4c", 0.1817, 0.25, 0.1571], ["Mn", "4c", 0.0625, 0.25, 0.6925], ["O", "4c", 0.1869, 0.25, 0.5394], ["O", "4c", 0.4025, 0.25, 0.8973], ["O", "8d", 0.081, 0.0192, 0.8164]], "relaxed_in": "r²SCAN", "before_relaxation": {"source": "a measured one from the Crystallography Open Database", "space_group": "Pnma", "cell": {"a": 9.128, "b": 5.728, "c": 7.436}, "sites": [["K", "4c", 0.1817, 0.25, 0.1588], ["Mn", "4c", 0.0616, 0.25, 0.6916], ["O", "4c", 0.1859, 0.25, 0.5402], ["O", "4c", 0.4031, 0.25, 0.8977], ["O", "8d", 0.0801, 0.0209, 0.8149]]}}, "values": {"formation_energy_eV_per_atom": -1.561, "energy_above_hull_meV_per_atom": 25, "cohesive_energy_eV_per_atom": 4.13, "band_gap_eV": 2.26, "gap_is_direct": false, "least_direct_gap_eV": 2.28, "density_g_per_cm3": 2.79, "volume_Å3_per_atom": 15.66, "magnetic_order": "none", "dimensions_of_bonding": 3, "is_polar": false, "nearest_neighbours_Å": {"Mn–O": 1.59, "K–O": 2.76}, "neighbours": {"K": "12 O at 2.76 to 3.42 Å", "Mn": "4 O (2 at 1.59 and 2 at 1.60 Å) [MnO₄ tetrahedron]", "O1": "1 Mn at 1.59 Å and 3 K (1 at 2.82 and 2 at 3.18 Å)", "O2": "1 Mn at 1.59 Å and 3 K (1 at 2.76 and 2 at 3.42 Å)", "O3": "1 Mn at 1.60 Å and 3 K (1 at 2.83, 1 at 2.88 and 1 at 2.97 Å)"}, "shortest_distances_of_other_pairs_Å": {"K–Mn": 3.59}, "lowest_mixture_of_other_formulas": [{"formula": "K3Mn2O8", "space_group": "R-3m", "share_of_atoms": 0.689, "formation_energy_eV_per_atom": -1.727, "structure_is_from": "the Materials Project"}, {"formula": "KMn8O16", "space_group": "P-1", "share_of_atoms": 0.189, "formation_energy_eV_per_atom": -2.074, "structure_is_from": "the Materials Project"}, {"formula": "O2", "space_group": "C2/m", "share_of_atoms": 0.121, "formation_energy_eV_per_atom": -0.028, "structure_is_from": "the Materials Project"}], "energy_above_that_mixture_meV_per_atom": 25}, "measured": ["Measured at an unlisted temperature: a = 9.128 Å, b = 5.728 Å and c = 7.436 Å (Hoppe et al., Zeitschrift für anorganische und allgemeine Chemie 625, 1135, 1999; COD 1521179). The relaxed volume is 3.4% smaller. In the measured cell, the relaxed fractional coordinates put every atom within 0.02 Å of its measured place.", "The measured heat capacity is 19.6 J/(K·mol of atoms), at 298.15 K, from a thermochemical table (quoted by the CRC Handbook of Chemistry and Physics, 2000).", "The measured standard entropy is 28.62 J/(K·mol of atoms), at 298.15 K, from a thermochemical table (quoted by the CRC Handbook of Chemistry and Physics, 2000).", "The measured quadrupole coupling of its Mn atoms is 1.95 MHz, for ⁵⁵Mn, at 153 K, by nuclear magnetic resonance, on a powder (Schurko et al., The Journal of Physical Chemistry A, 2001).", "Measured: cohesive energy 2203.8 kJ/mol (enthalpy of atomisation at 298 K).", "Measured: cohesive energy 2203.8 kJ/mol (298 K).", "Measured: density 2.7 g/cm³ (293 to 298 K).", "Measured: density 2.7 g/cm³ (orthorhombic, 298 K).", "Measured: density 2.7 g/cm³ (given as specific gravity).", "Measured: formation enthalpy -813.4 kJ/mol (298 K).", "Measured: formation enthalpy -192.9 kcal/mol (291 K).", "Measured: formation enthalpy -813 kJ/mol (298 K).", "Measured: volume 16.20 Å³/atom (diffraction)."], "notes_on_the_results": {"notes": ["Another structure of this formula, one built by analogy with a form of KTcO₄, in space group I4_1/a, lies 4 meV per atom above the crystal, which counts as a tie, and has nearly the same volume.", "The relaxed crystal is itself among the listed phases, one from the Materials Project, and the Materials Project or the COD lists a sample in its space group.", "No moments survive from a start with parallel spins.", "The band gap is indirect, from a point near k = (0, 0, 0.33) to Γ. At their nearest, the two edges' k-points lie 0.28 Å⁻¹ apart. The least direct gap lies at a point near k = (0, 0, 0.25). Here k is in the reciprocal axes of the conventional cell."]}, "run_times": {"relaxation_and_ground_state": ["The learned potential PET-OMat, first guess at the structure, which DFT may not use (24 atoms): 15 s on 4 vCPUs (AMD EPYC).", "r²SCAN single point, 2 runs (24 atoms): 21 s (24 k-points, spin-polarised) and 22 s (96 k-points) on 4 vCPUs (AMD EPYC).", "r²SCAN relaxation (24 atoms, 24 k-points, 6 steps): 10 s on 16 vCPUs (AMD EPYC).", "r²SCAN single point with band energies, 2 runs (24 atoms, 24 k-points): 9 s (bands at 31 k-points) and 11 s (bands at 55 k-points) on 16 vCPUs (AMD EPYC).", "r²SCAN single point with band energies (24 atoms, 24 k-points, bands at 10 k-points): 13 s on 4 vCPUs (AMD EPYC).", "Together these used 13 vCPU-minutes."]}}